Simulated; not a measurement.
{"formula": "FePd6Cu5", "space_group": "Cmmm", "property": "relaxed structure and formation energy", "method": {"name": "r²SCAN", "program": "dft", "known_error": "On magnetic metals in our tests, it missed measured formation enthalpies by 0.08 eV per atom and volumes by 2% on average. Its competing phases and elements may have used any of our builds. Put on one zero, their energies agreed within 0.13 meV per atom in nine of ten, but about one magnetic run in fifty ended in another state."}, "notes": ["A learned potential took the relaxation's first steps, and DFT finished it. No distortion of lower symmetry was looked for, except any that an order of spins or orbitals brings, so the crystal may be unstable against one.", "The hull is built from a list of measured and predicted phases of these elements, in the same method. Most of those were relaxed by a learned potential and then loosely by DFT, which in a few left the potential's cell as it was.", "In our tests the cohesive energies of 22 transition metals missed by 0.4 eV per atom on average, and a compound carries its elements' errors in proportion.", "The states at the Fermi level are averaged over about 0.1 eV.", "A label such as Pd1 counts that element's sites, in the structure's order.", "The formation energy is relative to ferromagnetic bcc Fe, fcc Pd (ferromagnetic in r²SCAN, unlike the real metal; the moments lower that metal by about 10 meV per Pd atom) and fcc Cu.", "Our list of phases has no other structure of this formula, so none was compared.", "r²SCAN puts the magnetic metals Cr, Fe and Co too low in energy beside many of their compounds, so one that has been made can seem unstable, most of all where that element is among its competing phases. In our tests, the formation energies of CoSb, Co₂P, Zr₂Co, HfCo₂, FeGe, FeSi and Cr₃Si lay about 0.1 to 0.2 eV per atom above measured ones, but those of Pt's alloys with Cr or Fe (CrPt₃, FePt, FePt₃ and Fe₃Pt) lay about as far below.", "r²SCAN can give a metal moments that are too large, or that the real one lacks, and can choose the wrong order."], "structure": {"cell": {"a": 4.223, "b": 12.65, "c": 5.983}, "sites": [["Fe", "2a", 0, 0, 0], ["Pd", "4l", 0, 0.5, 0.2482], ["Pd", "8n", 0, 0.1657, 0.2498], ["Cu", "2d", 0, 0, 0.5], ["Cu", "4i", 0, 0.3319, 0], ["Cu", "4j", 0, 0.3333, 0.5]], "relaxed_in": "r²SCAN", "before_relaxation": {"source": "a calculated one from the Alexandria database", "space_group": "Cmmm", "cell": {"a": 4.304, "b": 12.893, "c": 5.97}, "sites": [["Fe", "2a", 0, 0, 0], ["Pd", "4l", 0, 0.5, 0.2487], ["Pd", "8n", 0, 0.1654, 0.2495], ["Cu", "2d", 0, 0, 0.5], ["Cu", "4i", 0, 0.3321, 0], ["Cu", "4j", 0, 0.3328, 0.5]]}}, "values": {"formation_energy_eV_per_atom": -0.155, "energy_above_hull_meV_per_atom": 0, "cohesive_energy_eV_per_atom": 4.22, "band_gap_eV": 0.0, "states_at_fermi_level_per_eV_per_atom": 0.3, "unenhanced_sommerfeld_coefficient_mJ_per_K2_per_mol_of_atoms": 0.71, "density_g_per_cm3": 10.52, "volume_Å3_per_atom": 13.32, "magnetic_order": "ferromagnetic", "kind_of_order_is_decided_in_this_method": true, "net_moment_μB_per_formula_unit": 4.41, "dimensions_of_bonding": 3, "is_polar": false, "nearest_neighbours_Å": {"Fe–Pd": 2.57, "Pd–Cu": 2.58}, "neighbours": {"Fe": "8 Pd (4 at 2.57 and 4 at 2.58 Å) and 6 Cu (2 at 2.99 and 4 at 3.00 Å)", "Pd1": "2 Fe at 2.58 Å, 6 Cu at 2.59 Å and 6 Pd (1 at 2.97, 4 at 2.98 and 1 at 3.01 Å)", "Pd2": "1 Fe at 2.57 Å, 7 Cu (2 at 2.58, 4 at 2.59 and 1 at 2.60 Å) and 6 Pd (2 at 2.98, 2 at 2.99 and 2 at 3.00 Å)", "Cu1": "8 Pd (4 at 2.58 and 4 at 2.59 Å), 4 Cu at 2.98 Å and 2 Fe at 2.99 Å", "Cu2": "8 Pd (2 at 2.58 and 6 at 2.59 Å), 4 Cu (2 at 2.96 and 2 at 2.99 Å) and 2 Fe at 3.00 Å", "Cu3": "8 Pd (6 at 2.59 and 2 at 2.60 Å) and 6 Cu (4 at 2.98 and 2 at 2.99 Å)"}, "lowest_mixture_of_other_formulas": [{"formula": "FePd4Cu3", "space_group": "P4/mmm", "share_of_atoms": 0.667, "formation_energy_eV_per_atom": -0.161, "structure_is_from": "Alexandria"}, {"formula": "PdCu", "space_group": "Pm-3m", "share_of_atoms": 0.333, "formation_energy_eV_per_atom": -0.124, "structure_is_from": "the Materials Project"}], "energy_above_that_mixture_meV_per_atom": -6}, "notes_on_the_results": {"notes": ["The relaxed crystal is itself among the listed phases, one from Alexandria."]}, "run_times": {"relaxation_and_ground_state": ["The learned potential PET-OMat, first guess at the structure, which DFT may not use (12 atoms): 9 s on 4 vCPUs (AMD EPYC).", "r²SCAN single point, 2 runs (12 atoms): 15 s (72 k-points, spin-polarised) and 17 s (320 k-points, light settings) on 4 vCPUs (AMD EPYC).", "r²SCAN single point, 13 runs (spin-polarised): from 9 s (12 atoms, 420 k-points, light settings) to 88 s (48 atoms, 80 k-points, light settings) on 16 vCPUs (AMD EPYC), summing to 7.2 min.", "r²SCAN relaxation, 2 runs (spin-polarised): 20 s (12 atoms, 216 k-points, 5 steps) and 79 s (24 atoms, 288 k-points, 4 steps) on 16 vCPUs (AMD EPYC).", "r²SCAN single point with band energies (12 atoms, 576 k-points, bands at 244 k-points, spin-polarised): 42 s on 16 vCPUs (AMD EPYC).", "Together these used 2.6 vCPU-hours."]}}